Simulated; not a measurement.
{"formula": "PbCd4Te5", "space_group": "Imm2", "property": "orbital make-up of the electronic states", "method": {"name": "r²SCAN+rVV10, with Löwdin's projections of the states", "program": "our DFT code", "known_error": "In our tests on 61 crystals, our DFT code and VASP agreed within 0.05 eV on a centre and 1 point on a share nine times in ten, but another choice of orbitals often changes a share by 10 to 60% of itself, and typically moves a centre by 0.1 eV, or by 0.3 for an early metal's d and 0.7 for a metal's p."}, "notes": ["Our DFT code projects the states on free atoms' orbitals, made orthogonal by Löwdin's method, and our own script averages over energy, so counts and shares are approximate.", "A shell's centre is the mean energy of the middle 80% of its filled states, over all its element's atoms, and its marks are the means around their 10% and 90% points. Its count includes its share of the bonds, so a formally empty shell has one too.", "In our tests against measurement (in arXiv:1505.05245 and arXiv:2007.11150), r²SCAN put the d states of Zn and Cd 1.6 to 3.2 eV too high.", "Energies are from the valence-band top, and states are counted down to −17 eV. A shell may have gaps between its marks, so its centre is a mean and needn't be a level. Weight in a distant band can pull a mark far out, and the centre too.", "The shares of the highest filled and the lowest empty state are means over any states that are degenerate with them. Those within 0.3 eV can differ, since a flatter band nearby can outweigh that state.", "The rest of the states lies in shells that aren't named, such as most elements' outer s, or in no orbital, as between the atoms. At the lowest empty state it is so large that the named shells are a poor description. Most metals' empty p shells aren't projected on, so their neighbours' counts and shares take in part of that weight.", "These states are calculated without spin–orbit coupling, which would split Pb 6p and Te 5p.", "The remaining notes are on the crystal's structure and ground state.", "Without spin–orbit coupling, the gap in r²SCAN+rVV10 of a compound of Pb, Bi or Po can be far wider than the real one, as it is in PbTe and Bi₂Te₃.", "With spin–orbit coupling a gap in r²SCAN+rVV10 is usually too narrow, so it needn't be nearer the real one than the gap without."], "structure": {"cell": {"a": 4.626, "b": 24.133, "c": 6.588}, "sites": [["Pb", "2a", 0, 0, 0], ["Cd", "4d", 0, 0.2072, 0.003], ["Cd", "4d", 0, 0.3937, 0.9945], ["Te", "2b", 0, 0.5, 0.1902], ["Te", "4d", 0, 0.1119, 0.2516], ["Te", "4d", 0, 0.3009, 0.2572]], "relaxed_in": "r²SCAN+rVV10", "starting_structure": "a calculated one from the Alexandria database"}, "values": {"filled_shells": {"Pb 6s": {"electrons_per_atom": 2.0, "centre_eV": -7.52, "lower_mark_eV": -10.1, "upper_mark_eV": -1.9}, "Pb 6p": {"electrons_per_atom": 1.8, "centre_eV": null, "lower_mark_eV": null, "upper_mark_eV": -1.4}, "Cd 4d": {"electrons_per_atom": 10.0, "centre_eV": -8.53, "lower_mark_eV": -8.7, "upper_mark_eV": -8.2}, "Te 5s": {"electrons_per_atom": 1.9, "centre_eV": -10.88, "lower_mark_eV": -11.4, "upper_mark_eV": -7.5}, "Te 5p": {"electrons_per_atom": 4.9, "centre_eV": -2.14, "lower_mark_eV": -4.6, "upper_mark_eV": -0.7}}, "shares_within_0.3_eV_of_the_valence_band_top_percent": {"Te 5p": 83, "Pb 6s": 11, "Cd 4d": 1, "Pb 6p": 1, "Te 5s": 1, "the rest": 3}, "shares_within_0.3_eV_of_the_conduction_band_bottom_percent": {"Pb 6p": 31, "Te 5p": 20, "Te 5s": 10, "Pb 6s": 1, "the rest": 38}, "shares_of_the_highest_filled_state_percent": {"Te 5p": 84, "Pb 6s": 11, "Cd 4d": 1, "Pb 6p": 1, "the rest": 2}, "shares_of_the_lowest_empty_state_percent": {"Te 5p": 26, "Te 5s": 15, "Pb 6s": 3, "Pb 6p": 1, "the rest": 54}}, "ground_state": {"method": "r²SCAN+rVV10", "program": "our DFT code", "energy_above_hull_meV_per_atom": 77, "magnetic_order": "none"}, "notes_on_the_results": {"notes": ["Part of Pb 6p lies far down, among the s bands, which pull its lower mark down to −9.5 eV, and can pull its centre too, which comes out at −2.93 eV, so neither is given as a value."]}, "run_times": {"this_property": ["Our DFT code, r²SCAN+rVV10 single point with density of states (10 atoms, 6×6×6 k-mesh, 12×12×12 k-mesh for the density of states): 2.7 min on 16 vCPUs (Intel Xeon)."]}}